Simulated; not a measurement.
{"formula": "Zr6FeAu2", "space_group": "P-62m", "property": "a calculation that gave no result", "of": {"calculation": "a Mössbauer calculation", "settings": {"element": "Au"}}, "method": {"name": "a Mössbauer calculation, for the crystal as relaxed in r²SCAN", "program": "dft"}, "notes": ["The remaining notes are on the crystal's structure and ground state.", "r²SCAN puts the magnetic metals Cr, Fe and Co too low in energy beside many of their compounds, so one that has been made can seem unstable, most of all where that element is among its competing phases."], "caution": "The crystal's structure or ground state is in some doubt; see the notes after the results.", "structure": {"cell": {"a": 7.872, "c": 3.395}, "sites": [["Zr", "3f", 0.4008, 0, 0], ["Zr", "3g", 0.7591, 0, 0.5], ["Fe", "1a", 0, 0, 0], ["Au", "2d", "1/3", "2/3", 0.5]], "relaxed_in": "r²SCAN", "starting_structure": "a calculated one from the Alexandria database"}, "ground_state": {"method": "r²SCAN", "program": "dft", "energy_above_hull_meV_per_atom": 78, "magnetic_order": "ferrimagnetic", "kind_of_order_is_decided_in_this_method": false}, "notes_on_the_results": {"notes": ["The electrons settled in another state when they were calculated again.", "The remaining notes are on the crystal's structure and ground state.", "The magnetic order is undecided, since the lowest states are too close to rank with confidence. DFT often gives a metal weak moments that the real one lacks, so this one's may not be real."]}, "run_times": {"this_calculation": ["r²SCAN single point with electric field gradients, 3 runs (9 atoms, 2,904 k-points, spin-polarised, 800 eV cutoff): 4.7 to 5.6 min each on 16 vCPUs (AMD EPYC), summing to 16 min."]}}